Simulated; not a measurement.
{"material": "amorphous SiO₂/largely crystalline HfO₂ with an oxide layer of 50% Ba and 50% W", "family": "dipole layers between amorphous silica and largely crystalline hafnia", "design": {"dopant": "Ba", "codopant": "W", "share": 50}, "added_cations_1e14_per_cm2": {"Ba": 3.63, "W": 3.63}, "method": "Learned potentials made this structure. NEP89 quenched the two films, and PET-MAD relaxed them, and then, with every mass set to 25 u, melted the middle of the stack at 5000 K, held it at 3200 K for 4.5 ps, cooled it to 1400 K in 9 ps and then to 100 K, and relaxed it. r²SCAN at 500 eV (PAW, Γ point, dipole correction) then relaxed it for up to 12 steps, towards 0.12 eV/Å. Atoms tagged 0 stayed where the potentials put them, and those tagged 2 moved as one body. The undoped stacks' and crystalline oxides' values were calculated beforehand in the DFT code, with the same PAW files. A threshold shift is the vacuum step of a blank, which is the same stack with a layer of HfO₂, less this stack's.", "check_against_measurements": "This method missed its check: for six elements, differences between mean shifts were 0.32 V off, where 0.25 was allowed and predicting no change gives 0.44. That supports a large change's direction, and not its size. The other quantities are unchecked. No measured shift was compared for Ba. No measured shift was compared for W.", "limits": "There is no silicon channel, gate metal or fixed charge, and the layer was put at the interface by hand. The potentials have no explicit long-range electrostatics. PET-MAD's energies favour large dipoles more than r²SCAN's do, so it probably exaggerates differences between layers. The slab's free faces can set its gap. The melt's height is fixed by an assumed volume for each oxide, which the added thickness mostly repeats.", "note": "This is one small glass. Its step scatters from glass to glass by 0.6 to 1.2 V, depending on the layer, so only the mean of many is a prediction. A state's shares are as the DFT code divides it among the atoms, and another division would give other shares.", "zero_of_the_shifts": "The blank only adds HfO₂ to HfO₂, which should shift nothing, yet its vacuum step lies 0.26 ± 0.05 V from that of the stack with no layer, for an unknown cause. So the zero of these shifts is unsure by about that much, and those from the blank were mostly more negative than the measured ones.", "threshold_shift_of_all_cells_V": {"mean": -0.804, "standard_error": 0.086, "cells": 128, "mean_from_the_stack_with_no_layer": -0.54}, "r2SCAN": {"vacuum_step_hafnia_less_silica_eV": 0.27, "slab_gap_eV": 2.096, "highest_filled_state_shares": {"Si": 0.0, "O": 0.96, "Hf": 0.04, "Ba": 0.0, "W": 0.0}, "lowest_empty_state_shares": {"Si": 0.03, "O": 0.41, "Hf": 0.0, "Ba": 0.01, "W": 0.55}, "threshold_shift_V": -1.75, "largest_force_left_eV_per_angstrom": 0.115, "dopants": {"Ba": {"effective_coordination_number": 5.34, "oxygen_bond_angstrom": 2.752, "share_of_its_oxygens_on_Si": 0.39, "share_of_its_oxygens_on_Hf": 0.43}, "W": {"effective_coordination_number": 4.23, "oxygen_bond_angstrom": 1.825, "share_of_its_oxygens_on_Si": 0.21, "share_of_its_oxygens_on_Hf": 0.53}}, "Si_O_Si_bridges": 45, "oxygens_on_one_Si": 7, "O_O_bonds": 0}, "structure_from_the_learned_potentials": {"cell_angstrom": [10.5, 10.5, 30.0], "elements": "Si O Si O O O O O O Si O O Si O O O Si O O O Si O O O Si O O O O O Si O Si Si Si Si Si Si O O O O O Si Si O O O Si O O Si O Si Si O O Si O Si O O O O Si O O O O O Si O O Hf O O O O O O O O Hf Hf O Hf O O Hf O O O O O O O O O Hf Hf Hf Hf Hf Hf Hf O Hf O O O O O Hf Hf Hf Hf O O O Hf O O O Hf O O O Hf O O O O O Hf Hf O O O O Hf O Hf O O O O O O O Ba O Ba O W W O W O O O Ba O O O O Ba O W", "tags": "001010011000010001111111000001010000111000110110110101100110010001101110211221221112112121212112221212111221111211212211222211222212122112121221111111111111111111111111", "positions_angstrom": [[4.132, 8.754, 5.771], [2.688, 8.373, 5.069], [7.588, 7.446, 11.351], [7.721, 10.191, 6.132], [10.45, 7.758, 10.726], [3.812, 10.216, 6.379], [1.936, 1.716, 5.89], [4.1, 2.919, 9.983], [3.996, 0.088, 10.151], [5.612, 3.394, 6.483], [0.353, 2.418, 7.979], [10.269, 0.332, 6.486], [8.254, 7.881, 8.307], [9.014, 2.949, 10.137], [8.756, 3.938, 7.742], [3.432, 5.638, 8.189], [9.342, 2.672, 8.573], [6.158, 1.849, 10.648], [0.691, 5.577, 12.056], [6.792, 4.259, 10.339], [3.411, 9.194, 10.768], [1.494, 1.056, 13.022], [7.85, 5.927, 11.808], [1.501, 6.021, 9.657], [0.407, 1.832, 6.441], [3.043, 1.366, 8.159], [9.001, 9.326, 8.289], [4.945, 4.82, 6.06], [0.233, 7.231, 5.391], [8.469, 8.624, 12.062], [9.237, 6.753, 5.829], [3.382, 7.932, 9.758], [8.638, 3.799, 6.115], [2.546, 6.866, 8.814], [3.883, 5.871, 6.634], [1.753, 7.31, 5.917], [0.26, 6.175, 10.623], [8.406, 4.469, 10.855], [6.059, 0.082, 12.417], [9.83, 2.774, 5.614], [2.514, 5.866, 5.739], [5.71, 3.415, 8.087], [1.9, 9.527, 11.191], [10.085, 8.774, 11.926], [7.04, 8.724, 5.913], [9.501, 5.377, 10.031], [1.816, 1.567, 10.482], [8.46, 1.379, 8.095], [5.742, 3.152, 9.704], [10.228, 10.384, 11.467], [4.424, 7.41, 6.659], [10.375, 4.712, 13.152], [5.634, 8.903, 5.109], [5.541, 9.086, 12.815], [1.271, 0.468, 11.541], [9.16, 6.843, 7.452], [8.917, 5.226, 5.402], [3.276, 1.525, 9.719], [7.718, 7.511, 9.76], [3.354, 1.25, 6.59], [6.888, 8.104, 7.435], [9.843, 5.635, 14.323], [7.098, 3.296, 5.818], [4.581, 2.198, 6.079], [8.854, 0.055, 7.245], [0.929, 3.519, 13.611], [6.303, 2.667, 13.151], [1.863, 7.658, 7.536], [6.136, 7.823, 11.958], [4.003, 8.963, 12.276], [5.548, 1.642, 12.19], [8.114, 7.74, 5.166], [9.111, 1.443, 24.876], [8.139, 10.171, 20.47], [7.912, 4.973, 21.274], [6.302, 1.44, 24.927], [9.112, 4.945, 24.874], [1.592, 6.892, 15.687], [1.372, 3.192, 23.115], [3.867, 8.441, 24.878], [2.599, 4.906, 21.223], [0.432, 2.675, 19.992], [3.917, 3.264, 20.841], [10.406, 10.19, 24.503], [5.649, 8.868, 14.387], [9.809, 2.48, 18.41], [3.862, 1.448, 24.872], [4.783, 7.783, 19.53], [7.739, 1.442, 23.404], [9.451, 6.832, 16.998], [3.903, 6.691, 22.918], [0.096, 6.12, 20.31], [9.118, 8.443, 24.877], [3.683, 5.457, 16.789], [2.473, 6.279, 19.03], [3.859, 4.945, 24.878], [6.301, 4.941, 24.928], [3.897, 3.198, 22.918], [8.686, 6.729, 20.703], [5.156, 6.692, 24.503], [10.099, 7.528, 15.114], [2.49, 4.943, 23.402], [1.243, 4.529, 19.535], [1.105, 7.928, 19.933], [4.001, 6.535, 20.79], [6.622, 3.192, 23.114], [10.409, 6.692, 24.499], [1.08, 9.98, 19.749], [3.031, 2.121, 15.156], [3.922, 1.704, 12.487], [7.685, 8.342, 21.322], [9.148, 3.191, 22.92], [7.108, 3.27, 20.518], [10.316, 9.748, 17.885], [7.739, 4.942, 23.403], [5.079, 9.357, 18.375], [9.151, 10.19, 22.919], [1.052, 4.942, 24.925], [7.964, 3.192, 18.779], [2.079, 1.121, 19.407], [1.052, 1.441, 24.931], [6.308, 8.443, 24.929], [6.625, 10.191, 23.111], [5.151, 3.192, 24.501], [2.572, 8.041, 21.232], [3.666, 0.323, 18.475], [6.627, 6.693, 23.117], [5.159, 10.19, 24.502], [1.375, 10.192, 23.115], [3.902, 10.189, 22.92], [7.642, 6.316, 18.932], [9.152, 6.693, 22.917], [5.428, 2.43, 19.881], [2.494, 8.443, 23.403], [2.488, 1.442, 23.404], [6.534, 10.085, 19.418], [5.216, 4.89, 20.741], [1.378, 6.694, 23.109], [7.824, 0.175, 14.669], [10.402, 3.191, 24.504], [2.767, 1.58, 21.218], [7.743, 8.442, 23.404], [1.058, 8.44, 24.926], [9.557, 8.491, 19.644], [0.236, 8.444, 13.349], [5.752, 10.433, 16.589], [0.734, 1.109, 17.641], [0.219, 4.208, 17.904], [7.032, 5.229, 16.358], [4.931, 2.57, 17.38], [7.987, 7.793, 15.185], [8.594, 1.453, 12.643], [9.15, 0.591, 19.009], [2.667, 2.728, 13.564], [2.686, 6.862, 17.124], [9.1, 3.967, 12.374], [7.658, 6.656, 17.179], [6.356, 7.966, 17.149], [1.304, 8.174, 17.979], [7.748, 1.511, 21.257], [2.489, 9.794, 14.971], [8.368, 9.642, 17.054], [0.182, 9.293, 15.923], [3.598, 4.19, 13.43], [3.748, 8.26, 16.849], [6.252, 5.207, 13.797], [2.859, 3.23, 19.059], [7.13, 9.512, 15.759]]}, "structure_after_r2SCAN": {"cell_angstrom": [10.5, 10.5, 30.0], "elements": "Si O Si O O O O O O Si O O Si O O O Si O O O Si O O O Si O O O O O Si O Si Si Si Si Si Si O O O O O Si Si O O O Si O O Si O Si Si O O Si O Si O O O O Si O O O O O Si O O Hf O O O O O O O O Hf Hf O Hf O O Hf O O O O O O O O O Hf Hf Hf Hf Hf Hf Hf O Hf O O O O O Hf Hf Hf Hf O O O Hf O O O Hf O O O Hf O O O O O Hf Hf O O O O Hf O Hf O O O O O O O Ba O Ba O W W O W O O O Ba O O O O Ba O W", "tags": "001010011000010001111111000001010000111000110110110101100110010001101110211221221112112121212112221212111221111211212211222211222212122112121221111111111111111111111111", "positions_angstrom": [[4.132, 8.754, 5.771], [2.688, 8.373, 5.069], [7.534, 7.355, 11.336], [7.721, 10.191, 6.132], [10.38, 7.683, 10.8], [3.812, 10.216, 6.379], [1.936, 1.716, 5.89], [4.078, 2.903, 9.99], [3.962, 0.074, 10.125], [5.612, 3.394, 6.483], [0.353, 2.418, 7.979], [10.269, 0.332, 6.486], [8.254, 7.881, 8.307], [9.004, 2.899, 10.124], [8.756, 3.938, 7.742], [3.432, 5.638, 8.189], [9.342, 2.672, 8.573], [6.118, 1.729, 10.563], [0.697, 5.467, 12.059], [6.776, 4.164, 10.361], [3.373, 9.175, 10.705], [1.558, 0.851, 13.013], [7.824, 5.841, 11.796], [1.491, 6.057, 9.676], [0.407, 1.832, 6.441], [3.043, 1.366, 8.159], [9.001, 9.326, 8.289], [4.945, 4.82, 6.06], [0.233, 7.231, 5.391], [8.374, 8.53, 12.101], [9.237, 6.753, 5.829], [3.436, 7.91, 9.705], [8.638, 3.799, 6.115], [2.546, 6.866, 8.814], [3.883, 5.871, 6.634], [1.753, 7.31, 5.917], [0.242, 6.114, 10.65], [8.4, 4.369, 10.863], [6.072, -0.06, 12.398], [9.83, 2.774, 5.614], [2.514, 5.866, 5.739], [5.71, 3.415, 8.087], [1.827, 9.455, 11.021], [9.987, 8.687, 11.996], [7.04, 8.724, 5.913], [9.498, 5.305, 10.049], [1.778, 1.521, 10.505], [8.46, 1.379, 8.095], [5.726, 3.086, 9.697], [10.166, 10.308, 11.569], [4.424, 7.41, 6.659], [10.392, 4.544, 13.119], [5.634, 8.903, 5.109], [5.466, 8.965, 12.754], [1.227, 0.361, 11.517], [9.16, 6.843, 7.452], [8.917, 5.226, 5.402], [3.24, 1.514, 9.73], [7.728, 7.47, 9.75], [3.354, 1.25, 6.59], [6.888, 8.104, 7.435], [9.793, 5.397, 14.311], [7.098, 3.296, 5.818], [4.581, 2.198, 6.079], [8.854, 0.055, 7.245], [0.928, 3.322, 13.542], [6.412, 2.519, 13.077], [1.863, 7.658, 7.536], [6.047, 7.718, 11.864], [3.928, 8.931, 12.215], [5.618, 1.505, 12.132], [8.114, 7.74, 5.166], [8.732, 0.864, 24.914], [7.876, 9.593, 20.571], [7.545, 4.426, 21.295], [5.923, 0.862, 24.964], [8.733, 4.367, 24.912], [1.379, 6.583, 15.663], [0.993, 2.613, 23.152], [3.488, 7.863, 24.915], [2.246, 4.363, 21.24], [0.093, 2.218, 20.053], [3.559, 2.728, 20.906], [10.027, 9.611, 24.541], [5.508, 8.652, 14.316], [9.47, 1.965, 18.495], [3.483, 0.869, 24.91], [4.411, 7.275, 19.541], [7.36, 0.864, 23.441], [9.232, 6.549, 16.986], [3.524, 6.112, 22.955], [-0.224, 5.574, 20.322], [8.739, 7.865, 24.914], [3.373, 5.029, 16.808], [2.152, 5.78, 19.034], [3.48, 4.367, 24.916], [5.922, 4.362, 24.965], [3.518, 2.62, 22.955], [8.377, 6.154, 20.78], [4.777, 6.114, 24.541], [9.899, 7.278, 15.129], [2.112, 4.365, 23.439], [0.927, 4.019, 19.518], [0.794, 7.386, 19.953], [3.654, 5.993, 20.823], [6.243, 2.614, 23.151], [10.03, 6.114, 24.536], [0.828, 9.445, 19.732], [3.002, 1.872, 15.158], [3.991, 1.624, 12.469], [7.345, 7.755, 21.355], [8.769, 2.612, 22.957], [6.773, 2.681, 20.603], [10.042, 9.277, 17.961], [7.36, 4.364, 23.44], [4.806, 8.856, 18.436], [8.772, 9.612, 22.957], [0.673, 4.364, 24.962], [7.589, 2.625, 18.836], [1.8, 0.616, 19.407], [0.673, 0.863, 24.968], [5.929, 7.865, 24.966], [6.246, 9.613, 23.149], [4.772, 2.614, 24.539], [2.21, 7.476, 21.281], [3.392, -0.166, 18.476], [6.248, 6.115, 23.154], [4.78, 9.612, 24.539], [0.996, 9.614, 23.152], [3.523, 9.61, 22.958], [7.424, 5.814, 18.905], [8.773, 6.115, 22.954], [5.085, 1.877, 19.979], [2.115, 7.865, 23.441], [2.109, 0.864, 23.442], [6.286, 9.512, 19.47], [4.852, 4.363, 20.753], [0.999, 6.116, 23.147], [7.573, -0.025, 14.868], [10.023, 2.612, 24.541], [2.416, 1.032, 21.234], [7.364, 7.864, 23.442], [0.679, 7.862, 24.964], [9.274, 7.972, 19.744], [0.12, 8.317, 13.414], [5.488, 9.99, 16.656], [0.428, 0.647, 17.699], [-0.134, 3.674, 17.915], [6.91, 4.846, 16.279], [4.715, 2.193, 17.491], [7.775, 7.484, 15.126], [8.725, 1.364, 13.124], [8.88, 0.066, 19.116], [2.696, 2.528, 13.573], [2.413, 6.46, 17.143], [9.1, 3.843, 12.347], [7.454, 6.254, 17.189], [6.119, 7.517, 17.135], [1.01, 7.669, 17.986], [7.414, 0.929, 21.31], [2.31, 9.529, 15.117], [8.106, 9.181, 17.117], [-0.023, 8.995, 15.976], [3.591, 4.018, 13.536], [3.508, 7.84, 16.868], [6.162, 5.09, 13.758], [2.55, 2.7, 19.079], [6.889, 9.163, 15.796]]}, "run_times": ["melt and quench of 2 cells with the learned potential PET-MAD, 64 runs (168 atoms): 2,217 to 6,016 s each on 4 vCPUs (AMD EPYC, Intel Xeon).", "r²SCAN relaxation, 128 runs (168 atoms): 144 to 1,282 s each on 16 vCPUs (AMD EPYC, Intel Xeon).", "HSE06 single point, 4 runs (168 atoms): 447 to 1,241 s each on 16 vCPUs (AMD EPYC, Intel Xeon)."]}